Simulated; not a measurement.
{"formula": "Co3NiPt4", "space_group": "I4/mmm", "property": "optical response and colour of a metal", "method": {"name": "r²SCAN", "program": "dft", "known_error": "In our tests on 21 metals, its reflectance near 633 nm missed the measured one by 4 percentage points in the median, but by 19 to 28 in copper, TiN and AuAl₂, and in an earlier test by 38 in VN."}, "notes": ["The spectrum is that of independent particles, without local fields or spin–orbit coupling. The free electrons' damping isn't calculated, but taken as 0.1 eV. The transitions between bands are smeared by 0.1 eV, and their lifetimes, which would smooth peaks and dips, are left out.", "A reflectance is a flat surface's at normal incidence, and the colour is that of its mirror reflection in daylight. They and ε are means over polarisations. The film is free-standing and has that mean ε, and the sunlight is AM1.5G. The sphere is far smaller than the wavelength, and a value for a range is a mean over photon energy.", "These are the figures of the magnetic order that is given, and can change much with that order. The plasma energy and colour can be far off if the moments are false.", "The lowest plasmon is taken as the first energy at which ε₁ rises through zero with an ε₂ under 2, or under 5 if that zero is sharp. The strongest peak of energy loss can lie far higher. Over 8 eV ε₁ often grazes zero, so the plasmon can be many eV wide, and another zero could have counted. Its energy hasn't been tested against measurement.", "The remaining notes are on the crystal's structure and ground state.", "r²SCAN can give a metal moments that are too large, or that the real one lacks, and can choose the wrong order."], "values": {"unscreened_plasma_energy_of_free_electrons_eV": 6.34, "least_unscreened_plasma_energy_over_polarisations_eV": 5.64, "polarisation_of_plasmon_and_onset": "across c", "lowest_plasmon_eV": 22.68, "interband_onset_eV": null, "reflectance_percent": {"450 nm": 65, "550 nm": 64, "633 nm": 66, "650 nm": 65}, "permittivity_at_633_nm": {"ε1": -8.0, "ε2": 32}, "interband_ε2": {"0.5 eV": 55, "0.75 eV": 40, "1 eV": 33, "1.25 eV": 31, "1.5 eV": 32, "2 eV": 31, "3 eV": 15, "5 eV": 5.9}, "plasmonic_quality_−ε1/ε2_at_633_nm": 0.25, "colour_CIELAB": {"L*": 84, "a*": 1, "b*": 0, "C*": 1}, "sunlight_absorbed_by_an_opaque_piece_percent": 32, "daylight_through_a_10_nm_film_percent": 15, "width_of_hyperbolic_range_eV": 0.0, "absorption_of_a_small_sphere_in_water_um2_per_um3": {"400 to 700 nm": 12, "700 to 1350 nm": 4.1}, "mean_interband_ε2_from_800_to_2500_nm": 36}, "structure": {"cell": {"a": 3.811, "c": 14.669}, "sites": [["Co", "2a", 0, 0, 0], ["Co", "4e", 0, 0, 0.2512], ["Ni", "2b", 0, 0, 0.5], ["Pt", "8g", 0, 0.5, 0.1249]], "relaxed_in": "r²SCAN", "starting_structure": "a calculated one from the Alexandria database"}, "ground_state": {"method": "r²SCAN", "program": "dft", "energy_above_hull_meV_per_atom": 0, "magnetic_order": "ferromagnetic"}, "notes_on_the_results": {"notes": ["The free electrons' plasma energy is 6.34 eV (6.7 across c and 5.6 along c). The plasmon is given for light polarised across c, where the crystal conducts best. That polarisation's ε₁ first rises through zero at 8.47 eV, but with an ε₂ of 3.5 that is too damped to count as a plasmon. With such a loss a zero counts only if its width is under a fifth of its energy, and this one's width is more than that energy. The lowest zero that is sharp, or has little loss, is the plasmon at 22.68 eV.", "For light polarised across c, the ε₂ of the transitions between bands is already over 1 at 0.3 eV, the lowest energy that is looked at, so no onset is given. A clear window, in which it stays under 1 just above the plasmon, is looked for only where the plasmon lies under 5 eV.", "At 633 nm, depending on the polarisation, it reflects 67% across c and 63% along c, a contrast of 4 points.", "The absorption of a small sphere of it in water has no strong, clear peak between 0.5 and 5 eV, but rises to 90 μm² per μm³ by 5 eV. The sphere's plasmon needs ε₁ near −3.5 and a small ε₂.", "From 6.86 eV to 8 eV, the highest that is looked at, ε₁ is negative for one polarisation and positive for another. But to count as hyperbolic it has to be larger in size than ε₂ in both, and no such range is 0.05 eV wide. Within that stretch it comes nearest at 7.87 eV, where ε is −0.26 + 3.9i across c and 0.30 + 4.6i along c."]}, "run_times": {"this_property": ["r²SCAN single point with independent-particle optics (8 atoms, 800 k-points, 400-point k-mesh for the optics, 151 bands, k·p interpolation between the k-points, spin-polarised): 3.9 min on 4 vCPUs (AMD EPYC)."]}}